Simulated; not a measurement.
{"formula": "Tm(OH)2Cl", "space_group": "P2_1/m", "property": "Seebeck coefficient against doping and temperature", "of": {"carriers": "holes"}, "method": {"name": "Boltzmann equation at a constant relaxation time, on HSE06's bands without spin–orbit coupling, as our own script fitted them to its levels and r²SCAN's", "program": "Our DFT code and BoltzTraP2 26.3.1", "known_error": "In our only tests with gaps over 1 eV in r²SCAN, on three oxides and TiCoSb, whose gaps reach 2.2 eV, it fell short of all 14 measured coefficients, typically by a third. Those tests were with spin–orbit coupling."}, "notes": ["BoltzTraP2 interpolated the bands from 187 k-points that symmetry leaves distinct, and misses further points near the edges by about 1 meV.", "Each mass is that of one parabolic band with as many holes and the same conductivity or Seebeck coefficient.", "The values without an axis are for grains of all orientations side by side. In so low a symmetry the axes are the conductivity's principal ones, which are found anew at each doping and temperature.", "While one sign of carrier conducts, the coefficient depends on how the relaxation time changes with energy, and not on its length. The second set of values has scattering in proportion to the density of states, which in doped crystals missed measurements by more, nearly always falling short, and sometimes had the wrong sign.", "Doping only moves the Fermi level in the static crystal's bands, which is crude at 10²¹ per cm³. Phonon drag and polarons are left out, and whether the crystal can be so doped or so heated isn't calculated.", "The remaining notes are on the crystal's structure and ground state.", "Tm is calculated as trivalent, with its 4f electrons held in the core, so their moment and levels are left out. Its PAW file is pslibrary's, regenerated with an added f projector that was set by agreement with VASP.", "Tm's empty 4f level may really lie below the conduction band, and narrow the gap.", "The gap in r²SCAN+rVV10 is usually too narrow, unless a real 4f level lies inside it."], "caution": "Some of these results are doubtful; see the notes after them.", "structure": {"cell": {"a": 6.102, "b": 3.512, "c": 6.523, "beta": 105.54}, "sites": [["Tm", "2e", 0.2183, 0.25, 0.3917], ["O", "2e", 0.0454, 0.25, 0.6603], ["O", "2e", 0.6048, 0.25, 0.408], ["H", "2e", 0.1375, 0.25, 0.8066], ["H", "2e", 0.6255, 0.25, 0.2658], ["Cl", "2e", 0.7281, 0.25, 0.9256]], "relaxed_in": "r²SCAN+rVV10", "starting_structure": "a measured one from the Crystallography Open Database"}, "values": {"net_doping_per_cm3": [1e+18, 1e+19, 1e+20, 1e+21], "seebeck_coefficient_microvolt_per_K": {"300 K": [589, 392, 204, 70], "600 K": [693, 495, 301, 136], "900 K": [759, 561, 365, 185]}, "seebeck_coefficient_with_scattering_by_density_of_states_microvolt_per_K": {"300 K": [523, 327, 145, 23], "600 K": [621, 423, 230, 69], "900 K": [682, 484, 288, 112]}, "seebeck_coefficient_by_axis_microvolt_per_K": {"best conducting": {"300 K": [582, 385, 198, 63], "600 K": [681, 483, 288, 121], "900 K": [740, 542, 345, 164]}, "second": {"300 K": [598, 401, 213, 98], "600 K": [744, 547, 352, 185], "900 K": [820, 622, 425, 240]}, "third": {"300 K": [616, 419, 232, 65], "600 K": [694, 496, 301, 128], "900 K": [754, 556, 359, 176]}}, "conductivity_over_relaxation_time_1e18_per_ohm_m_s": {"300 K": [0.018, 0.18, 1.7, 13], "600 K": [0.014, 0.14, 1.4, 11], "900 K": [0.012, 0.12, 1.2, 10]}, "conductivity_over_relaxation_time_by_axis_1e18_per_ohm_m_s": {"best conducting": {"300 K": [0.039, 0.39, 3.6, 25], "600 K": [0.029, 0.29, 2.8, 22], "900 K": [0.022, 0.22, 2.2, 18]}, "second": {"300 K": [0.0075, 0.075, 0.73, 6.9], "600 K": [0.0069, 0.069, 0.7, 7.5], "900 K": [0.0076, 0.076, 0.76, 8.0]}, "third": {"300 K": [0.0064, 0.064, 0.65, 5.9], "600 K": [0.0063, 0.062, 0.61, 5.1], "900 K": [0.0052, 0.052, 0.51, 4.5]}}, "fermi_level_below_the_valence_band_top_eV": {"300 K": [-0.11, -0.05, 0.02, 0.14], "600 K": [-0.29, -0.17, -0.05, 0.11], "900 K": [-0.49, -0.32, -0.13, 0.07]}, "conductivity_mass_in_electron_masses": {"300 K": [1.6, 1.6, 1.7, 2.2], "600 K": [2.0, 2.0, 2.1, 2.5], "900 K": [2.4, 2.4, 2.4, 2.7]}, "seebeck_mass_in_electron_masses": {"300 K": [2.1, 2.1, 2.1, 2.4], "600 K": [2.4, 2.4, 2.4, 2.7], "900 K": [2.6, 2.6, 2.6, 2.8]}, "highest_power_factor_over_relaxation_time_1e10_W_per_m_K2_s": {"300 K": 7.7, "600 K": 21, "900 K": 35}, "doping_at_that_power_factor_per_cm3": {"300 K": 3e+20, "600 K": 1e+21, "900 K": 1e+21}, "seebeck_coefficient_at_that_power_factor_microvolt_per_K": {"300 K": 140, "600 K": 136, "900 K": 185}, "gap_of_these_bands_eV": 6.27}, "ground_state": {"method": "r²SCAN+rVV10", "program": "our DFT code", "energy_above_hull_meV_per_atom": 0, "magnetic_order_without_4f_moments": "none"}, "notes_on_the_results": {"notes": ["The bands are r²SCAN's, corrected by a fit to HSE06's own levels at 66 k-points. Near the edges the fit misses a point that is left out of it by about 4 meV, on average.", "The bands have a gap of 6.27 eV, against a gap of 5.31 eV in r²SCAN. The 4f electrons of Tm are held in the core. That leaves out their moments, which would scatter the carriers, and their levels, which may lie in the gap and trap them.", "Within 0.3 eV of their top, the valence bands have maxima at Γ (one valley) and at Γ (one valley, 0.22 eV lower).", "These bands leave out spin–orbit coupling, which our DFT code can't give with the PAW files that we made to hold 4f in the core. It would change the coefficient wherever it splits or moves a band's edge. In VASP's r²SCAN, the bands have a gap of 5.28 eV with it, and a gap of 5.32 eV without.", "The highest power factor is sought among the dopings of 10¹⁷ to 10²¹ per cm³ that give the coefficient the carriers' own sign, and leave the Fermi level within 0.5 eV of the gap. At 600 and 900 K it is still rising at one of those limits."]}, "run_times": {"this_property": ["Our DFT code, r²SCAN single point, 2 runs (12 atoms): 14 s (72 k-points) and 14 s (294 k-points) on 4 vCPUs (Intel Xeon).", "Our DFT code, r²SCAN single point with band energies (12 atoms, 72 k-points, bands at 137 k-points): 6 s on 16 vCPUs (Intel Xeon).", "Our DFT code, r²SCAN single point with band energies, 5 runs (12 atoms, 72 k-points): from 10 s (bands at 5 k-points) to 24 s (bands at 117 k-points) on 4 vCPUs (Intel Xeon), summing to 76 s.", "Gaussian-process model of a hybrid's correction to the bands, 3 runs: 1 to 2 s each on 4 vCPUs (AMD EPYC), summing to 4 s.", "Our DFT code, HSE06 single point with band energies, 2 runs (12 atoms, 48 k-points, light settings): 2.3 min (bands at 20 k-points) and 4.3 min (bands at 28 k-points) on 16 vCPUs (Intel Xeon).", "BoltzTraP2, band interpolation and Boltzmann transport (12 atoms, 7 bands, 187 irreducible k-points): 4 s on 4 vCPUs (AMD EPYC).", "BoltzTraP2, band interpolation and search for valleys (12 atoms, 7 bands, 187 irreducible k-points): 2 s on 4 vCPUs (AMD EPYC).", "Together these used 1.9 vCPU-hours."]}}